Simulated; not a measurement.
{"formula": "SrZnTeO5", "space_group": "C2/c", "property": "surface energy and band edges", "of": {"face": "(0 0 1)", "terminations": ["half a plane of SrZnO, with 2 O at 1.15 Å beneath it as cut", "half a plane of SrZnO, with 2 O at 1.15 Å beneath it as cut"]}, "method": {"name": "r²SCAN on a slab, with HSE06 for the band edges that are marked so", "program": "dft", "known_error": "In our tests on ten faces, ionisation energies were on average 0.4 eV off in HSE06 and 0.8 in r²SCAN, and up to 1.1 and 1.7 too low (MgO), and seven faces' affinities 0.3 and 0.4 eV off on average, and up to 0.9 and 1.2; the surface energy is untested."}, "notes": ["The band edges are the crystal's own, and leave out the face's states in the gap, which either side may hold.", "The cut leaves half of one plane on each side, and a face that ends in a whole plane can have very different values.", "The slab's two sides end in the same planes, but their atoms may lie differently, so its energy and stress are their means, and any pair of numbers has one for each.", "The slab is bare and stoichiometric. A learned potential (PET-OMat) chose its cut and starting positions, from which r²SCAN relaxed it, with its middle held. A reconstruction may have been missed.", "The values leave out spin–orbit coupling.", "The remaining notes are on the crystal's structure and ground state.", "The gap of an oxide of Zn, Cd, In or tetravalent Sn in r²SCAN is often half the real one."], "caution": "Some of these results are doubtful; see the notes after them.", "structure": {"cell": {"a": 6.773, "b": 9.397, "c": 7.418, "beta": 113.18}, "sites": [["Sr", "4e", 0, 0.334, 0.25], ["Zn", "4e", 0, 0.6911, 0.25], ["Te", "4a", 0, 0, 0], ["O", "4e", 0, 0.0655, 0.25], ["O", "8f", 0.094, 0.1902, 0.586], ["O", "8f", 0.206, 0.4464, 0.9222]], "relaxed_in": "r²SCAN", "starting_structure": "a calculated one from the Alexandria database", "slab": {"atoms": 96, "thickness_A": 20.5, "surface_cell": {"a": 5.79, "b": 11.19, "gamma": 101.0}}}, "values": {"mean_surface_energy_J_per_m2": 1.29, "ionisation_energy_eV": [5.95, 6.24], "electron_affinity_eV": [3.45, 3.74], "ionisation_energy_hse06_eV": [6.8, 7.1], "electron_affinity_hse06_eV": [3.14, 3.44], "filled_surface_states_above_valence_top_eV": 0.3, "mean_tensile_surface_stress_averaged_over_directions_N_per_m": 0.1, "outer_atoms_move_out_from_slab_middle_A": [{"O": 0.14, "Zn": -0.94, "Sr": -0.06}, {"O": -0.02, "Zn": -0.96, "Sr": -0.37}]}, "ground_state": {"method": "r²SCAN", "program": "dft", "energy_above_hull_meV_per_atom": 5, "magnetic_order": "none"}, "notes_on_the_results": {"notes": ["Relaxing forms new Zn–O bonds of 1.95 Å in place of severed ones.", "It moves Sr atoms by up to 1.9 Å, so the values are of a face that has rearranged, and may no longer end as it was cut.", "The surface stress isn't converged with thickness: a thinner slab gives -0.3 N/m.", "The cut breaks 9.4 Sr–O (2.54 to 2.68 Å), 6.3 Zn–O (1.93 to 1.96 Å) and 3.1 Te–O (1.95 Å) bonds per nm², besides 3.1 Sr–O (3.41 Å) contacts, for the two new faces together."]}, "run_times": {"this_property": ["The learned potential PET-OMat, first guess at the structure, which DFT may not use (16 atoms): 6 s on 4 vCPUs (AMD EPYC).", "The learned potential PET-OMat, screening and relaxations of candidate slabs, 4 runs (at most 128 atoms): from 82 s (1 face) to 13 min (13 faces) on 16 vCPUs, summing to 21 min.", "r²SCAN relaxation in a fixed cell, 5 runs (cell with vacuum): from 23 s (32 atoms, 9 k-points, 4 steps) to 3.2 min (96 atoms, 6 k-points, 10 steps) on 16 vCPUs (Intel Xeon), summing to 6.1 min.", "r²SCAN single point, 8 runs: from 14 s (32 atoms, 32 k-points) to 84 s (96 atoms, 8 k-points, cell with vacuum) on 16 vCPUs (Intel Xeon), summing to 5.5 min.", "r²SCAN single point, 3 runs: from 23 s (16 atoms, 54 k-points) to 40 s (32 atoms, 6 k-points, cell with vacuum) on 4 vCPUs (Intel Xeon), summing to 93 s.", "r²SCAN single point with band energies, 2 runs (cell with vacuum): 45 s (48 atoms, 12 k-points, bands at 29 k-points) and 2.6 min (96 atoms, 8 k-points, bands at 22 k-points) on 16 vCPUs (Intel Xeon).", "r²SCAN single point with band energies, 2 runs (16 atoms, 45 k-points, bands at 1 k-point): 14 to 15 s each on 4 vCPUs (Intel Xeon).", "HSE06 single point with band energies (16 atoms, 45 k-points, bands at 3 k-points): 24 s on 16 vCPUs (Intel Xeon).", "HSE06 single point, 2 runs (6 k-points, cell with vacuum): 77 s (32 atoms) and 5.7 min (64 atoms) on 16 vCPUs (Intel Xeon).", "Together these used 12 vCPU-hours.", "These runs were for 3 cuts of its faces together."]}}